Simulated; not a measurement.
{"formula": "RhCu6Au", "space_group": "P4/mmm", "property": "Mössbauer parameters", "of": {"nucleus": "197Au"}, "method": {"name": "r²SCAN", "program": "dft", "known_error": "Those of linear gold(I) were 11 to 38% too small, and those of square-planar gold(III) up to 1.9 mm/s off, most of all where the measured one is near zero."}, "notes": ["Spin–orbit coupling is left out, which can move the gradients at and beside Au. In our tests it moved some heavy elements' by next to nothing, and Bi's in Bi₂Se₃ by over half.", "The line was fitted to shifts from −1.47 to +2.45 mm/s, so one outside that range may be further off."], "values": {"sites": {"Au": {"isomer_shift_mm_per_s": null, "quadrupole_splitting_mm_per_s": -0.09, "Vzz_1e21_V_per_m2": -0.87, "asymmetry": 0, "Vzz_axis": "along c"}}}, "structure": {"cell": {"a": 3.685, "c": 7.406}, "sites": [["Rh", "1a", 0, 0, 0], ["Cu", "1c", 0.5, 0.5, 0], ["Cu", "1d", 0.5, 0.5, 0.5], ["Cu", "4i", 0, 0.5, 0.2433], ["Au", "1b", 0, 0, 0.5]], "relaxed_in": "r²SCAN", "starting_structure": "a calculated one from the Alexandria database"}, "ground_state": {"method": "r²SCAN", "program": "dft", "energy_above_hull_meV_per_atom": 7, "magnetic_order": "none"}, "notes_on_the_results": {"notes": ["The parameters are for atoms at rest. Velocities are for the γ ray of 77.3 keV. The splitting has the sign of eQVzz, for the ground level's tabulated quadrupole moment Q of +547 mb (Stone, IAEA, INDC(NDS)-0833, 2021).", "At Au the isomer shift comes out as +2.57 mm/s.", "At Au, a coarser mesh of k-points changes the quadrupole splitting by 0.02 mm/s.", "By Löwdin's projections in the DFT code, Au's d orbitals hold 9.73 electrons, and dxy + dx²−y² − (dxz + dyz)/2 − dz² is 0.00, with z along the axis of Vzz. These counts move charge from anions to cations, so they compare only between sites with like neighbours, and to about 0.03 electron. A positive imbalance makes Vzz more positive, but uneven p orbitals, which aren't counted, often outweigh it.", "The isomer shift is against a source in Pt, from the density at the nucleus by a straight line that is fitted to the measured shifts of 12 sites. It misses those by nearly a fifth of their range, so the shift isn't given as a value."]}, "run_times": {"this_property": ["r²SCAN single point with electric field gradients (8 atoms, 3,872 k-points): 82 s on 4 vCPUs (Intel Xeon).", "r²SCAN single point with electric field gradients on a coarser k-mesh as a check (8 atoms, 1,728 k-points): 18 s on 4 vCPUs (Intel Xeon).", "r²SCAN single point (8 atoms, 968 k-points): 32 s on 4 vCPUs (AMD EPYC).", "Together these used 8.8 vCPU-minutes."]}}